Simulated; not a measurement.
{"material": "amorphous Zn₀.₈Ba₀.₂O₁ on 4H-SiC", "family": "amorphous insulators on GaN and silicon carbide", "design": {"channel": "4H-SiC", "host": "Zn", "guest": "Ba", "share": 0.2, "nitrogen": 0}, "what": "one periodic stack of amorphous Zn₀.₈Ba₀.₂O₁ and 4H-SiC(0001), with two interfaces", "formula": "Ba12Zn48C120H24O72Si120", "method": "Quenched from the melt with the learned potential PET-MAD, and partly relaxed in r²SCAN with the channel's inner planes held. The barriers use this stack's line-up, HSE06 edges for the channel, and dielectric-dependent PBE0 edges for the vibrating glass. The channel is two mirrored halves, whose backs are capped with hydrogen and face each other across a gap.", "check_against_measurements": {"summary": "Barriers for holes were compared with 18 photoemission values from three groups, mostly of simple oxides on GaN. A change of insulator within one group's values was 0.63 eV off, against 1.03 eV for predicting no change, but among the metal oxides alone it was hardly better than predicting no change. Barriers for electrons failed the same check (1.6 eV off, no better than no change), and oxynitrides, the interface's own dipole and the other properties are unchecked.", "properties": {"barrier for holes": {"bar": "missed, with an error in a change of 0.63 eV, where 0.5 was allowed and predicting no change gives 1.03", "least_change_taken_as_resolved": "0.65 eV"}}, "failed": {"barrier for electrons": "an error in a change of 1.63 eV, against a bar of 0.50 and 1.60 for predicting no change"}}, "known_limit": "Against 12 measured cases on GaN and SiC, ten of this method's conduction edges were within about 0.8 eV, as often high as low. MgO's was about 3 eV too low, and that of an oxide of Al and Ti 1.5 eV too high. So a change in the barrier for electrons between insulators was no better than predicting none.", "caveats": ["By our own rule, a cell is partly crystallised if its cations' strongest Bragg peak is over half a perfect crystal's. Glassy ones have 0.15 to 0.4 of it, and some lie between.", "The hybrid's gaps of these glasses can miss those of real films by about 2 eV either way. Silica's is 9.9 eV against a measured 8.9 (Afanas'ev and Stesmans, 2000), and MgO's barriers on GaN are 2.3 eV for holes and 0.1 for electrons, against a measured 1.2 and 2.8 (Supardan and colleagues, 2019)."], "quench_ps": 13.8, "partly_crystallised": false, "strongest_bragg_peak_of_the_cations": 0.157, "barriers_ev": {"electrons": -1.04, "holes": 1.485}, "r2scan_gap_at_one_k_point_ev": 1.527, "largest_force_left_ev_angstrom": 0.046, "structure_from_learned_potential": {"lattice_angstrom": [[9.228, 5.328, 0.0], [-9.228, 5.328, 0.0], [0.0, 0.0, 50.208]], "sites_fractional": [["Si", 0.0001, 0.5034, 0.5466], ["Si", 0.1591, 0.8331, 0.5459], ["Si", 0.0005, 0.0047, 0.5457], ["Si", 0.1669, 0.3389, 0.5464], ["Si", 0.3328, 0.6733, 0.5472], ["Si", 0.3343, 0.1701, 0.5385], ["Si", 0.499, 0.5035, 0.547], ["Si", 0.6675, 0.8358, 0.5473], ["Si", 0.5021, 0.0029, 0.5459], ["Si", 0.6677, 0.3357, 0.5472], ["Si", 0.829, 0.6677, 0.546], ["Si", 0.8333, 0.1706, 0.5455], ["C", 0.1664, 0.6708, 0.5335], ["C", 0.3315, 0.0002, 0.5337], ["C", 0.1676, 0.1716, 0.5332], ["C", 0.3326, 0.5048, 0.5342], ["C", 0.5006, 0.8362, 0.5339], ["C", 0.5017, 0.3371, 0.5335], ["C", 0.6638, 0.668, 0.5334], ["C", 0.8335, 0.0028, 0.5335], ["C", 0.6658, 0.1694, 0.5333], ["C", 0.8321, 0.5015, 0.5337], ["C", 0.9971, 0.8362, 0.5332], ["C", 0.001, 0.3365, 0.5334], ["Si", 0.1664, 0.6669, 0.496], ["Si", 0.3329, 0.9991, 0.4951], ["Si", 0.1661, 0.1676, 0.4949], ["Si", 0.3332, 0.5017, 0.4963], ["Si", 0.5005, 0.8335, 0.4961], ["Si", 0.5013, 0.3349, 0.4952], ["Si", 0.666, 0.6672, 0.4961], ["Si", 0.8327, 0.9997, 0.496], ["Si", 0.667, 0.1672, 0.4958], ["Si", 0.8333, 0.5001, 0.4961], ["Si", 0.9987, 0.833, 0.4958], ["Si", 0.0003, 0.3344, 0.4959], ["C", 0.1667, 0.5, 0.4832], ["C", 0.3333, 0.8333, 0.4832], ["C", 0.1667, 1.0, 0.4832], ["C", 0.3333, 0.3333, 0.4832], ["C", 0.5, 0.6667, 0.4832], ["C", 0.5, 0.1667, 0.4832], ["C", 0.6667, 0.5, 0.4832], ["C", 0.8333, 0.8333, 0.4832], ["C", 0.6667, 1.0, 0.4832], ["C", 0.8333, 0.3333, 0.4832], ["C", 0.0, 0.6667, 0.4832], ["C", 0.0, 0.1667, 0.4832], ["Si", 0.1667, 0.5, 0.4455], ["Si", 0.3333, 0.8333, 0.4455], ["Si", 0.1667, 1.0, 0.4455], ["Si", 0.3333, 0.3333, 0.4455], ["Si", 0.5, 0.6667, 0.4455], ["Si", 0.5, 0.1667, 0.4455], ["Si", 0.6667, 0.5, 0.4455], ["Si", 0.8333, 0.8333, 0.4455], ["Si", 0.6667, 1.0, 0.4455], ["Si", 0.8333, 0.3333, 0.4455], ["Si", 0.0, 0.6667, 0.4455], ["Si", 0.0, 0.1667, 0.4455], ["C", 0.1667, 0.6667, 0.433], ["C", 0.3333, 0.0, 0.433], ["C", 0.1667, 0.1667, 0.433], ["C", 0.3333, 0.5, 0.433], ["C", 0.5, 0.8333, 0.433], ["C", 0.5, 0.3333, 0.433], ["C", 0.6667, 0.6667, 0.433], ["C", 0.8333, 0.0, 0.433], ["C", 0.6667, 0.1667, 0.433], ["C", 0.8333, 0.5, 0.433], ["C", 0.0, 0.8333, 0.433], ["C", 0.0, 0.3333, 0.433], ["Si", 0.1667, 0.6667, 0.3954], ["Si", 0.3333, 0.0, 0.3954], ["Si", 0.1667, 0.1667, 0.3954], ["Si", 0.3333, 0.5, 0.3954], ["Si", 0.5, 0.8333, 0.3954], ["Si", 0.5, 0.3333, 0.3954], ["Si", 0.6667, 0.6667, 0.3954], ["Si", 0.8333, 0.0, 0.3954], ["Si", 0.6667, 0.1667, 0.3954], ["Si", 0.8333, 0.5, 0.3954], ["Si", 0.0, 0.8333, 0.3954], ["Si", 0.0, 0.3333, 0.3954], ["C", 1.0, 0.5, 0.3829], ["C", 0.1667, 0.8333, 0.3829], ["C", 0.0, 0.0, 0.3829], ["C", 0.1667, 0.3333, 0.3829], ["C", 0.3333, 0.6667, 0.3829], ["C", 0.3333, 0.1667, 0.3829], ["C", 0.5, 0.5, 0.3829], ["C", 0.6667, 0.8333, 0.3829], ["C", 0.5, 1.0, 0.3829], ["C", 0.6667, 0.3333, 0.3829], ["C", 0.8333, 0.6667, 0.3829], ["C", 0.8333, 0.1667, 0.3829], ["Si", 1.0, 0.5, 0.3452], ["Si", 0.1667, 0.8333, 0.3452], ["Si", 0.0, 0.0, 0.3452], ["Si", 0.1667, 0.3333, 0.3452], ["Si", 0.3333, 0.6667, 0.3452], ["Si", 0.3333, 0.1667, 0.3452], ["Si", 0.5, 0.5, 0.3452], ["Si", 0.6667, 0.8333, 0.3452], ["Si", 0.5, 1.0, 0.3452], ["Si", 0.6667, 0.3333, 0.3452], ["Si", 0.8333, 0.6667, 0.3452], ["Si", 0.8333, 0.1667, 0.3452], ["C", 0.1667, 0.6667, 0.3327], ["C", 0.3333, 0.0, 0.3327], ["C", 0.1667, 0.1667, 0.3327], ["C", 0.3333, 0.5, 0.3327], ["C", 0.5, 0.8333, 0.3327], ["C", 0.5, 0.3333, 0.3327], ["C", 0.6667, 0.6667, 0.3327], ["C", 0.8333, 0.0, 0.3327], ["C", 0.6667, 0.1667, 0.3327], ["C", 0.8333, 0.5, 0.3327], ["C", 0.0, 0.8333, 0.3327], ["C", 0.0, 0.3333, 0.3327], ["H", 0.1667, 0.6667, 0.3113], ["H", 0.3333, 0.0, 0.3113], ["H", 0.1667, 0.1667, 0.3113], ["H", 0.3333, 0.5, 0.3113], ["H", 0.5, 0.8333, 0.3113], ["H", 0.5, 0.3333, 0.3113], ["H", 0.6667, 0.6667, 0.3113], ["H", 0.8333, 0.0, 0.3113], ["H", 0.6667, 0.1667, 0.3113], ["H", 0.8333, 0.5, 0.3113], ["H", 0.0, 0.8333, 0.3113], ["H", 0.0, 0.3333, 0.3113], ["Si", 0.0048, 0.5031, 0.9997], ["Si", 0.1661, 0.8343, 0.0007], ["Si", 0.9992, 0.9978, 0.9994], ["Si", 0.1641, 0.3322, 0.9988], ["Si", 0.3339, 0.6679, 0.0003], ["Si", 0.3349, 0.1726, 0.9999], ["Si", 0.5006, 0.5031, 0.9989], ["Si", 0.6716, 0.8348, 0.0015], ["Si", 0.4984, 0.0021, 0.9996], ["Si", 0.6683, 0.3353, 0.9988], ["Si", 0.8347, 0.6659, 0.0003], ["Si", 0.8309, 0.166, 0.9995], ["C", 0.1688, 0.6689, 0.0129], ["C", 0.3331, 0.0033, 0.0122], ["C", 0.1653, 0.1668, 0.0119], ["C", 0.3319, 0.499, 0.0119], ["C", 0.502, 0.8353, 0.0122], ["C", 0.5021, 0.3375, 0.0119], ["C", 0.6672, 0.6661, 0.0126], ["C", 0.8357, 0.0024, 0.0129], ["C", 0.6658, 0.1673, 0.0121], ["C", 0.8359, 0.5002, 0.0123], ["C", 0.9996, 0.8336, 0.0127], ["C", 0.9991, 0.3331, 0.0116], ["Si", 0.1669, 0.6669, 0.0503], ["Si", 0.3335, 0.0009, 0.05], ["Si", 0.1663, 0.1667, 0.0498], ["Si", 0.3329, 0.4994, 0.0498], ["Si", 0.5003, 0.8339, 0.0501], ["Si", 0.5005, 0.3343, 0.0497], ["Si", 0.6665, 0.666, 0.0502], ["Si", 0.834, 0.0007, 0.0502], ["Si", 0.6666, 0.1669, 0.0498], ["Si", 0.8337, 0.4998, 0.0499], ["Si", 0.9998, 0.8335, 0.0502], ["Si", 0.9998, 0.3332, 0.0497], ["C", 0.1667, 0.5, 0.0626], ["C", 0.3333, 0.8333, 0.0626], ["C", 0.1667, 1.0, 0.0626], ["C", 0.3333, 0.3333, 0.0626], ["C", 0.5, 0.6667, 0.0626], ["C", 0.5, 0.1667, 0.0626], ["C", 0.6667, 0.5, 0.0626], ["C", 0.8333, 0.8333, 0.0626], ["C", 0.6667, 1.0, 0.0626], ["C", 0.8333, 0.3333, 0.0626], ["C", 0.0, 0.6667, 0.0626], ["C", 0.0, 0.1667, 0.0626], ["Si", 0.1667, 0.5, 0.1003], ["Si", 0.3333, 0.8333, 0.1003], ["Si", 0.1667, 1.0, 0.1003], ["Si", 0.3333, 0.3333, 0.1003], ["Si", 0.5, 0.6667, 0.1003], ["Si", 0.5, 0.1667, 0.1003], ["Si", 0.6667, 0.5, 0.1003], ["Si", 0.8333, 0.8333, 0.1003], ["Si", 0.6667, 1.0, 0.1003], ["Si", 0.8333, 0.3333, 0.1003], ["Si", 0.0, 0.6667, 0.1003], ["Si", 0.0, 0.1667, 0.1003], ["C", 0.1667, 0.6667, 0.1129], ["C", 0.3333, 0.0, 0.1129], ["C", 0.1667, 0.1667, 0.1129], ["C", 0.3333, 0.5, 0.1129], ["C", 0.5, 0.8333, 0.1129], ["C", 0.5, 0.3333, 0.1129], ["C", 0.6667, 0.6667, 0.1129], ["C", 0.8333, 0.0, 0.1129], ["C", 0.6667, 0.1667, 0.1129], ["C", 0.8333, 0.5, 0.1129], ["C", 0.0, 0.8333, 0.1129], ["C", 0.0, 0.3333, 0.1129], ["Si", 0.1667, 0.6667, 0.1505], ["Si", 0.3333, 0.0, 0.1505], ["Si", 0.1667, 0.1667, 0.1505], ["Si", 0.3333, 0.5, 0.1505], ["Si", 0.5, 0.8333, 0.1505], ["Si", 0.5, 0.3333, 0.1505], ["Si", 0.6667, 0.6667, 0.1505], ["Si", 0.8333, 0.0, 0.1505], ["Si", 0.6667, 0.1667, 0.1505], ["Si", 0.8333, 0.5, 0.1505], ["Si", 0.0, 0.8333, 0.1505], ["Si", 0.0, 0.3333, 0.1505], ["C", 1.0, 0.5, 0.1629], ["C", 0.1667, 0.8333, 0.1629], ["C", 0.0, 0.0, 0.1629], ["C", 0.1667, 0.3333, 0.1629], ["C", 0.3333, 0.6667, 0.1629], ["C", 0.3333, 0.1667, 0.1629], ["C", 0.5, 0.5, 0.1629], ["C", 0.6667, 0.8333, 0.1629], ["C", 0.5, 1.0, 0.1629], ["C", 0.6667, 0.3333, 0.1629], ["C", 0.8333, 0.6667, 0.1629], ["C", 0.8333, 0.1667, 0.1629], ["Si", 1.0, 0.5, 0.2006], ["Si", 0.1667, 0.8333, 0.2006], ["Si", 0.0, 0.0, 0.2006], ["Si", 0.1667, 0.3333, 0.2006], ["Si", 0.3333, 0.6667, 0.2006], ["Si", 0.3333, 0.1667, 0.2006], ["Si", 0.5, 0.5, 0.2006], ["Si", 0.6667, 0.8333, 0.2006], ["Si", 0.5, 1.0, 0.2006], ["Si", 0.6667, 0.3333, 0.2006], ["Si", 0.8333, 0.6667, 0.2006], ["Si", 0.8333, 0.1667, 0.2006], ["C", 0.1667, 0.6667, 0.2132], ["C", 0.3333, 0.0, 0.2132], ["C", 0.1667, 0.1667, 0.2132], ["C", 0.3333, 0.5, 0.2132], ["C", 0.5, 0.8333, 0.2132], ["C", 0.5, 0.3333, 0.2132], ["C", 0.6667, 0.6667, 0.2132], ["C", 0.8333, 0.0, 0.2132], ["C", 0.6667, 0.1667, 0.2132], ["C", 0.8333, 0.5, 0.2132], ["C", 0.0, 0.8333, 0.2132], ["C", 0.0, 0.3333, 0.2132], ["H", 0.1667, 0.6667, 0.2345], ["H", 0.3333, 0.0, 0.2345], ["H", 0.1667, 0.1667, 0.2345], ["H", 0.3333, 0.5, 0.2345], ["H", 0.5, 0.8333, 0.2345], ["H", 0.5, 0.3333, 0.2345], ["H", 0.6667, 0.6667, 0.2345], ["H", 0.8333, 0.0, 0.2345], ["H", 0.6667, 0.1667, 0.2345], ["H", 0.8333, 0.5, 0.2345], ["H", 0.0, 0.8333, 0.2345], ["H", 0.0, 0.3333, 0.2345], ["O", 0.7882, 0.182, 0.6875], ["O", 0.6205, 0.1441, 0.7685], ["O", 0.2924, 0.9323, 0.8576], ["Zn", 0.8748, 0.6559, 0.7211], ["O", 0.2361, 0.7129, 0.9116], ["Zn", 0.3097, 0.0072, 0.9509], ["O", 0.449, 0.4928, 0.7155], ["Zn", 0.6274, 0.228, 0.6933], ["Zn", 0.566, 0.6332, 0.7435], ["Zn", 0.9888, 0.1499, 0.9482], ["Zn", 0.031, 0.2668, 0.8034], ["O", 0.4426, 0.5526, 0.8308], ["O", 0.9768, 0.739, 0.869], ["O", 0.3357, 0.3609, 0.9098], ["O", 0.2301, 0.1201, 0.7351], ["O", 0.8666, 0.4671, 0.9147], ["O", 0.6766, 0.3428, 0.9666], ["Zn", 0.3655, 0.3636, 0.8077], ["O", 0.7049, 0.8713, 0.6673], ["Zn", 0.7396, 0.7991, 0.7015], ["Zn", 0.4964, 0.0083, 0.8602], ["Zn", 0.8706, 0.834, 0.875], ["Zn", 0.9169, 0.1726, 0.7121], ["Zn", 0.5704, 0.3715, 0.8431], ["O", 0.8568, 0.2146, 0.8208], ["O", 0.167, 0.335, 0.5792], ["O", 0.9488, 0.1287, 0.9111], ["Zn", 0.9899, 0.1913, 0.5992], ["Ba", 0.0749, 0.4201, 0.9067], ["Zn", 0.8435, 0.1773, 0.6492], ["O", 0.8314, 0.1798, 0.5778], ["Zn", 0.1387, 0.2025, 0.757], ["O", 0.9254, 0.5569, 0.6294], ["O", 0.6028, 0.067, 0.8919], ["O", 0.0462, 0.3357, 0.6346], ["Zn", 0.3032, 0.5472, 0.7716], ["O", 0.6823, 0.8353, 0.9686], ["O", 0.3389, 0.0313, 0.9143], ["O", 0.3247, 0.9314, 0.6314], ["O", 0.6827, 0.3818, 0.8135], ["O", 0.7684, 0.7009, 0.7497], ["Ba", 0.9451, 0.5376, 0.8276], ["O", 0.8858, 0.506, 0.7504], ["O", 0.5615, 0.0139, 0.8252], ["O", 0.7887, 0.7408, 0.9106], ["O", 0.7614, 0.9177, 0.8659], ["O", 0.3647, 0.2419, 0.8352], ["Zn", 0.9833, 0.6959, 0.6009], ["Zn", 0.664, 0.1702, 0.5965], ["O", 0.6748, 0.8391, 0.5796], ["Zn", 0.8481, 0.5054, 0.9509], ["Zn", 0.8994, 0.9281, 0.6551], ["Zn", 0.8451, 0.8163, 0.9456], ["O", 0.4904, 0.49, 0.5788], ["Zn", 0.3568, 0.6169, 0.7085], ["O", 0.3385, 0.1836, 0.9671], ["Zn", 0.4197, 0.9007, 0.9111], ["O", 0.5041, 0.7014, 0.7743], ["Zn", 0.617, 0.9535, 0.6899], ["O", 0.4779, 0.0158, 0.6883], ["Zn", 0.2615, 0.5478, 0.8341], ["Zn", 0.1704, 0.7521, 0.8765], ["Ba", 0.5818, 0.2775, 0.9178], ["O", 0.7613, 0.6347, 0.6899], ["Ba", 0.3109, 0.0082, 0.8098], ["O", 0.3342, 0.6701, 0.9677], ["O", 0.02, 0.5159, 0.967], ["O", 0.9421, 0.8244, 0.6255], ["O", 0.6578, 0.3289, 0.5793], ["Zn", 0.0457, 0.4733, 0.7439], ["O", 0.0224, 0.7845, 0.7981], ["Zn", 0.9904, 0.4432, 0.6132], ["O", 0.0723, 0.8022, 0.7167], ["O", 0.1673, 0.8349, 0.968], ["Zn", 0.7019, 0.3248, 0.7521], ["Zn", 0.749, 0.0137, 0.8336], ["Zn", 0.5789, 0.4541, 0.6914], ["Ba", 0.5152, 0.6092, 0.8859], ["Zn", 0.4809, 0.0916, 0.6519], ["O", 0.8244, 0.1544, 0.9666], ["O", 0.0068, 0.5166, 0.5785], ["O", 0.3371, 0.3732, 0.7708], ["O", 0.8919, 0.984, 0.7181], ["O", 0.8377, 0.6642, 0.9678], ["O", 0.0154, 0.0257, 0.5778], ["Zn", 0.2269, 0.4863, 0.6523], ["Zn", 0.3308, 0.3431, 0.947], ["O", 0.0648, 0.1142, 0.7923], ["O", 0.155, 0.5695, 0.8608], ["O", 0.7617, 0.8731, 0.809], ["O", 0.1563, 0.4737, 0.801], ["O", 0.5598, 0.8008, 0.7182], ["Zn", 0.9523, 0.9154, 0.8018], ["Zn", 0.3985, 0.3104, 0.7344], ["Zn", 0.0777, 0.9911, 0.7091], ["O", 0.8255, 0.6742, 0.5781], ["O", 0.2418, 0.6162, 0.741], ["O", 0.4925, 0.0041, 0.9668], ["Ba", 0.7275, 0.9672, 0.7615], ["O", 0.394, 0.5331, 0.6319], ["Zn", 0.8294, 0.5911, 0.8937], ["O", 0.0889, 0.0047, 0.6705], ["Ba", 0.1893, 0.0804, 0.6241], ["O", 0.0093, 0.2757, 0.7437], ["O", 0.881, 0.0469, 0.6257], ["O", 0.6416, 0.4651, 0.8756], ["Ba", 0.6512, 0.4846, 0.6217], ["O", 0.5469, 0.3023, 0.6646], ["O", 0.5622, 0.8407, 0.9227], ["Ba", 0.5562, 0.8328, 0.6262], ["Zn", 0.6786, 0.2026, 0.8055], ["Zn", 0.3348, 0.5044, 0.5963], ["O", 0.9905, 0.9882, 0.9665], ["Zn", 0.8966, 0.6718, 0.771], ["Ba", 0.3292, 0.9076, 0.7312], ["Zn", 0.8491, 0.8702, 0.5975], ["O", 0.1548, 0.839, 0.5785], ["Zn", 0.5793, 0.7034, 0.8087], ["O", 0.3346, 0.6826, 0.5802], ["Ba", 0.2138, 0.1179, 0.8832], ["Zn", 0.3211, 0.8567, 0.5967], ["Zn", 0.1821, 0.6856, 0.9484], ["Zn", 0.6529, 0.9906, 0.951], ["O", 0.6572, 0.1321, 0.633], ["Ba", 0.0867, 0.7387, 0.6657], ["O", 0.1561, 0.3214, 0.9657], ["Zn", 0.7533, 0.0169, 0.898], ["Zn", 0.5043, 0.6876, 0.9503], ["O", 0.4958, 0.0043, 0.5783], ["O", 0.5856, 0.3234, 0.7226], ["O", 0.4942, 0.5116, 0.9659], ["O", 0.2415, 0.6111, 0.6793]]}, "structure_after_r2scan": {"lattice_angstrom": [[9.228, 5.328, 0.0], [-9.228, 5.328, 0.0], [0.0, 0.0, 50.208]], "sites_fractional": [["Si", 0.0006, 0.5016, 0.5464], ["Si", 0.1597, 0.8313, 0.546], ["Si", 0.001, 0.0017, 0.5458], ["Si", 0.1664, 0.3357, 0.5463], ["Si", 0.3334, 0.6699, 0.547], ["Si", 0.3343, 0.1683, 0.5387], ["Si", 0.4997, 0.5014, 0.5469], ["Si", 0.6683, 0.8339, 0.5472], ["Si", 0.5017, 0.0001, 0.546], ["Si", 0.6668, 0.3322, 0.5474], ["Si", 0.8287, 0.6645, 0.5459], ["Si", 0.8341, 0.1689, 0.5459], ["C", 0.1672, 0.6691, 0.5336], ["C", 0.3316, 0.9986, 0.5338], ["C", 0.1672, 0.1689, 0.5331], ["C", 0.3328, 0.502, 0.5342], ["C", 0.5008, 0.8339, 0.5339], ["C", 0.5018, 0.3351, 0.5335], ["C", 0.6644, 0.6664, 0.5334], ["C", 0.8344, 0.0018, 0.5337], ["C", 0.6662, 0.1669, 0.5336], ["C", 0.8319, 0.4988, 0.5338], ["C", 0.9971, 0.8335, 0.5333], ["C", 0.0008, 0.3347, 0.5335], ["Si", 0.1665, 0.6667, 0.4961], ["Si", 0.3329, 0.9989, 0.4951], ["Si", 0.166, 0.1671, 0.4949], ["Si", 0.3332, 0.5012, 0.4963], ["Si", 0.5007, 0.8331, 0.4962], ["Si", 0.5013, 0.3345, 0.4952], ["Si", 0.6659, 0.6669, 0.4961], ["Si", 0.8329, 0.9996, 0.4961], ["Si", 0.6672, 0.1667, 0.496], ["Si", 0.833, 0.4993, 0.4962], ["Si", 0.9987, 0.8326, 0.4959], ["Si", 0.0003, 0.334, 0.496], ["C", 0.1667, 0.5, 0.4832], ["C", 0.3333, 0.8333, 0.4832], ["C", 0.1667, 1.0, 0.4832], ["C", 0.3333, 0.3333, 0.4832], ["C", 0.5, 0.6667, 0.4832], ["C", 0.5, 0.1667, 0.4832], ["C", 0.6667, 0.5, 0.4832], ["C", 0.8333, 0.8333, 0.4832], ["C", 0.6667, 1.0, 0.4832], ["C", 0.8333, 0.3333, 0.4832], ["C", 0.0, 0.6667, 0.4832], ["C", 0.0, 0.1667, 0.4832], ["Si", 0.1667, 0.5, 0.4455], ["Si", 0.3333, 0.8333, 0.4455], ["Si", 0.1667, 1.0, 0.4455], ["Si", 0.3333, 0.3333, 0.4455], ["Si", 0.5, 0.6667, 0.4455], ["Si", 0.5, 0.1667, 0.4455], ["Si", 0.6667, 0.5, 0.4455], ["Si", 0.8333, 0.8333, 0.4455], ["Si", 0.6667, 1.0, 0.4455], ["Si", 0.8333, 0.3333, 0.4455], ["Si", 0.0, 0.6667, 0.4455], ["Si", 0.0, 0.1667, 0.4455], ["C", 0.1667, 0.6667, 0.433], ["C", 0.3333, 0.0, 0.433], ["C", 0.1667, 0.1667, 0.433], ["C", 0.3333, 0.5, 0.433], ["C", 0.5, 0.8333, 0.433], ["C", 0.5, 0.3333, 0.433], ["C", 0.6667, 0.6667, 0.433], ["C", 0.8333, 0.0, 0.433], ["C", 0.6667, 0.1667, 0.433], ["C", 0.8333, 0.5, 0.433], ["C", 0.0, 0.8333, 0.433], ["C", 0.0, 0.3333, 0.433], ["Si", 0.1667, 0.6667, 0.3954], ["Si", 0.3333, 0.0, 0.3954], ["Si", 0.1667, 0.1667, 0.3954], ["Si", 0.3333, 0.5, 0.3954], ["Si", 0.5, 0.8333, 0.3954], ["Si", 0.5, 0.3333, 0.3954], ["Si", 0.6667, 0.6667, 0.3954], ["Si", 0.8333, 0.0, 0.3954], ["Si", 0.6667, 0.1667, 0.3954], ["Si", 0.8333, 0.5, 0.3954], ["Si", 0.0, 0.8333, 0.3954], ["Si", 0.0, 0.3333, 0.3954], ["C", 1.0, 0.5, 0.3829], ["C", 0.1667, 0.8333, 0.3829], ["C", 0.0, 0.0, 0.3829], ["C", 0.1667, 0.3333, 0.3829], ["C", 0.3333, 0.6667, 0.3829], ["C", 0.3333, 0.1667, 0.3829], ["C", 0.5, 0.5, 0.3829], ["C", 0.6667, 0.8333, 0.3829], ["C", 0.5, 1.0, 0.3829], ["C", 0.6667, 0.3333, 0.3829], ["C", 0.8333, 0.6667, 0.3829], ["C", 0.8333, 0.1667, 0.3829], ["Si", 1.0, 0.5, 0.3452], ["Si", 0.1667, 0.8333, 0.3452], ["Si", 0.0, 0.0, 0.3452], ["Si", 0.1667, 0.3333, 0.3452], ["Si", 0.3333, 0.6667, 0.3452], ["Si", 0.3333, 0.1667, 0.3452], ["Si", 0.5, 0.5, 0.3452], ["Si", 0.6667, 0.8333, 0.3452], ["Si", 0.5, 1.0, 0.3452], ["Si", 0.6667, 0.3333, 0.3452], ["Si", 0.8333, 0.6667, 0.3452], ["Si", 0.8333, 0.1667, 0.3452], ["C", 0.1667, 0.6667, 0.3327], ["C", 0.3333, 0.0, 0.3327], ["C", 0.1667, 0.1667, 0.3327], ["C", 0.3333, 0.5, 0.3327], ["C", 0.5, 0.8333, 0.3327], ["C", 0.5, 0.3333, 0.3327], ["C", 0.6667, 0.6667, 0.3327], ["C", 0.8333, 0.0, 0.3327], ["C", 0.6667, 0.1667, 0.3327], ["C", 0.8333, 0.5, 0.3327], ["C", 0.0, 0.8333, 0.3327], ["C", 0.0, 0.3333, 0.3327], ["H", 0.1667, 0.6667, 0.3113], ["H", 0.3333, 0.0, 0.3113], ["H", 0.1667, 0.1667, 0.3113], ["H", 0.3333, 0.5, 0.3113], ["H", 0.5, 0.8333, 0.3113], ["H", 0.5, 0.3333, 0.3113], ["H", 0.6667, 0.6667, 0.3113], ["H", 0.8333, 0.0, 0.3113], ["H", 0.6667, 0.1667, 0.3113], ["H", 0.8333, 0.5, 0.3113], ["H", 0.0, 0.8333, 0.3113], ["H", 0.0, 0.3333, 0.3113], ["Si", 0.004, 0.5005, 0.9999], ["Si", 0.1648, 0.8315, 0.0007], ["Si", 0.9986, 0.995, 0.9996], ["Si", 0.1632, 0.3299, 0.9989], ["Si", 0.3333, 0.6658, 0.0004], ["Si", 0.3341, 0.1698, 1.0], ["Si", 0.4997, 0.5004, 0.9992], ["Si", 0.6711, 0.8324, 0.0016], ["Si", 0.4983, 0.9998, 0.9998], ["Si", 0.6672, 0.3327, 0.999], ["Si", 0.8337, 0.663, 0.0004], ["Si", 0.8299, 0.1638, 0.9996], ["C", 0.1682, 0.6669, 0.0129], ["C", 0.3324, 0.0007, 0.0121], ["C", 0.1649, 0.1647, 0.0119], ["C", 0.3312, 0.4972, 0.0119], ["C", 0.5017, 0.8333, 0.0122], ["C", 0.5011, 0.3349, 0.0119], ["C", 0.6667, 0.6639, 0.0126], ["C", 0.8352, 0.0004, 0.0128], ["C", 0.6652, 0.1653, 0.0121], ["C", 0.835, 0.4978, 0.0124], ["C", 0.9988, 0.831, 0.0128], ["C", 0.9984, 0.3309, 0.0117], ["Si", 0.1667, 0.6665, 0.0503], ["Si", 0.3333, 0.0004, 0.05], ["Si", 0.1661, 0.1663, 0.0498], ["Si", 0.3326, 0.499, 0.0498], ["Si", 0.5003, 0.8335, 0.05], ["Si", 0.5004, 0.3339, 0.0497], ["Si", 0.6664, 0.6656, 0.0502], ["Si", 0.834, 0.0004, 0.0502], ["Si", 0.6665, 0.1665, 0.0498], ["Si", 0.8336, 0.4994, 0.0499], ["Si", 0.9997, 0.833, 0.0502], ["Si", 0.9996, 0.3327, 0.0497], ["C", 0.1667, 0.5, 0.0626], ["C", 0.3333, 0.8333, 0.0626], ["C", 0.1667, 1.0, 0.0626], ["C", 0.3333, 0.3333, 0.0626], ["C", 0.5, 0.6667, 0.0626], ["C", 0.5, 0.1667, 0.0626], ["C", 0.6667, 0.5, 0.0626], ["C", 0.8333, 0.8333, 0.0626], ["C", 0.6667, 1.0, 0.0626], ["C", 0.8333, 0.3333, 0.0626], ["C", 0.0, 0.6667, 0.0626], ["C", 0.0, 0.1667, 0.0626], ["Si", 0.1667, 0.5, 0.1003], ["Si", 0.3333, 0.8333, 0.1003], ["Si", 0.1667, 1.0, 0.1003], ["Si", 0.3333, 0.3333, 0.1003], ["Si", 0.5, 0.6667, 0.1003], ["Si", 0.5, 0.1667, 0.1003], ["Si", 0.6667, 0.5, 0.1003], ["Si", 0.8333, 0.8333, 0.1003], ["Si", 0.6667, 1.0, 0.1003], ["Si", 0.8333, 0.3333, 0.1003], ["Si", 0.0, 0.6667, 0.1003], ["Si", 0.0, 0.1667, 0.1003], ["C", 0.1667, 0.6667, 0.1129], ["C", 0.3333, 0.0, 0.1129], ["C", 0.1667, 0.1667, 0.1129], ["C", 0.3333, 0.5, 0.1129], ["C", 0.5, 0.8333, 0.1129], ["C", 0.5, 0.3333, 0.1129], ["C", 0.6667, 0.6667, 0.1129], ["C", 0.8333, 0.0, 0.1129], ["C", 0.6667, 0.1667, 0.1129], ["C", 0.8333, 0.5, 0.1129], ["C", 0.0, 0.8333, 0.1129], ["C", 0.0, 0.3333, 0.1129], ["Si", 0.1667, 0.6667, 0.1505], ["Si", 0.3333, 0.0, 0.1505], ["Si", 0.1667, 0.1667, 0.1505], ["Si", 0.3333, 0.5, 0.1505], ["Si", 0.5, 0.8333, 0.1505], ["Si", 0.5, 0.3333, 0.1505], ["Si", 0.6667, 0.6667, 0.1505], ["Si", 0.8333, 0.0, 0.1505], ["Si", 0.6667, 0.1667, 0.1505], ["Si", 0.8333, 0.5, 0.1505], ["Si", 0.0, 0.8333, 0.1505], ["Si", 0.0, 0.3333, 0.1505], ["C", 1.0, 0.5, 0.1629], ["C", 0.1667, 0.8333, 0.1629], ["C", 0.0, 0.0, 0.1629], ["C", 0.1667, 0.3333, 0.1629], ["C", 0.3333, 0.6667, 0.1629], ["C", 0.3333, 0.1667, 0.1629], ["C", 0.5, 0.5, 0.1629], ["C", 0.6667, 0.8333, 0.1629], ["C", 0.5, 1.0, 0.1629], ["C", 0.6667, 0.3333, 0.1629], ["C", 0.8333, 0.6667, 0.1629], ["C", 0.8333, 0.1667, 0.1629], ["Si", 1.0, 0.5, 0.2006], ["Si", 0.1667, 0.8333, 0.2006], ["Si", 0.0, 0.0, 0.2006], ["Si", 0.1667, 0.3333, 0.2006], ["Si", 0.3333, 0.6667, 0.2006], ["Si", 0.3333, 0.1667, 0.2006], ["Si", 0.5, 0.5, 0.2006], ["Si", 0.6667, 0.8333, 0.2006], ["Si", 0.5, 1.0, 0.2006], ["Si", 0.6667, 0.3333, 0.2006], ["Si", 0.8333, 0.6667, 0.2006], ["Si", 0.8333, 0.1667, 0.2006], ["C", 0.1667, 0.6667, 0.2132], ["C", 0.3333, 0.0, 0.2132], ["C", 0.1667, 0.1667, 0.2132], ["C", 0.3333, 0.5, 0.2132], ["C", 0.5, 0.8333, 0.2132], ["C", 0.5, 0.3333, 0.2132], ["C", 0.6667, 0.6667, 0.2132], ["C", 0.8333, 0.0, 0.2132], ["C", 0.6667, 0.1667, 0.2132], ["C", 0.8333, 0.5, 0.2132], ["C", 0.0, 0.8333, 0.2132], ["C", 0.0, 0.3333, 0.2132], ["H", 0.1667, 0.6667, 0.2345], ["H", 0.3333, 0.0, 0.2345], ["H", 0.1667, 0.1667, 0.2345], ["H", 0.3333, 0.5, 0.2345], ["H", 0.5, 0.8333, 0.2345], ["H", 0.5, 0.3333, 0.2345], ["H", 0.6667, 0.6667, 0.2345], ["H", 0.8333, 0.0, 0.2345], ["H", 0.6667, 0.1667, 0.2345], ["H", 0.8333, 0.5, 0.2345], ["H", 0.0, 0.8333, 0.2345], ["H", 0.0, 0.3333, 0.2345], ["O", 0.7878, 0.1507, 0.6877], ["O", 0.6121, 0.1048, 0.769], ["O", 0.2887, 0.9117, 0.858], ["Zn", 0.8665, 0.6149, 0.7215], ["O", 0.2333, 0.7006, 0.9119], ["Zn", 0.3108, 0.0021, 0.9514], ["O", 0.4416, 0.4527, 0.716], ["Zn", 0.6243, 0.1933, 0.6931], ["Zn", 0.5605, 0.5927, 0.7438], ["Zn", 0.9866, 0.1435, 0.9491], ["Zn", 0.0238, 0.2288, 0.8035], ["O", 0.4384, 0.5209, 0.8313], ["O", 0.9723, 0.7151, 0.8685], ["O", 0.3317, 0.3547, 0.9101], ["O", 0.2233, 0.0791, 0.7359], ["O", 0.867, 0.4518, 0.9153], ["O", 0.6741, 0.3382, 0.9668], ["Zn", 0.3612, 0.3319, 0.808], ["O", 0.6978, 0.8339, 0.667], ["Zn", 0.7317, 0.7605, 0.701], ["Zn", 0.4928, 0.9884, 0.8602], ["Zn", 0.8707, 0.8148, 0.8755], ["Zn", 0.9116, 0.1331, 0.7124], ["Zn", 0.5652, 0.3462, 0.8439], ["O", 0.8523, 0.1839, 0.8211], ["O", 0.165, 0.3282, 0.5791], ["O", 0.9444, 0.1147, 0.9119], ["Zn", 0.9898, 0.1749, 0.5992], ["Ba", 0.0799, 0.407, 0.9087], ["Zn", 0.8437, 0.1579, 0.6491], ["O", 0.8351, 0.1786, 0.5785], ["Zn", 0.1319, 0.1596, 0.7582], ["O", 0.9164, 0.5334, 0.6287], ["O", 0.6024, 0.053, 0.8914], ["O", 0.0413, 0.3184, 0.6338], ["Zn", 0.2976, 0.5061, 0.7718], ["O", 0.6817, 0.8311, 0.9686], ["O", 0.34, 0.0205, 0.9146], ["O", 0.3198, 0.9059, 0.6318], ["O", 0.6751, 0.3477, 0.8143], ["O", 0.7606, 0.6565, 0.7506], ["Ba", 0.9368, 0.5024, 0.8296], ["O", 0.8794, 0.4639, 0.7507], ["O", 0.554, 0.9795, 0.8253], ["O", 0.792, 0.7271, 0.9109], ["O", 0.7595, 0.8967, 0.8666], ["O", 0.3595, 0.2133, 0.8359], ["Zn", 0.9813, 0.6765, 0.5999], ["Zn", 0.6628, 0.1621, 0.5968], ["O", 0.6777, 0.8366, 0.5795], ["Zn", 0.8467, 0.499, 0.9511], ["Zn", 0.8946, 0.902, 0.6553], ["Zn", 0.845, 0.8102, 0.9458], ["O", 0.4934, 0.489, 0.5789], ["Zn", 0.3507, 0.5765, 0.7086], ["O", 0.3374, 0.1781, 0.9671], ["Zn", 0.4178, 0.8885, 0.9113], ["O", 0.4985, 0.6603, 0.7746], ["Zn", 0.6114, 0.9164, 0.6894], ["O", 0.4764, 0.9824, 0.6881], ["Zn", 0.2581, 0.5183, 0.8346], ["Zn", 0.167, 0.7317, 0.8768], ["Ba", 0.5846, 0.2631, 0.9186], ["O", 0.7532, 0.5964, 0.6904], ["Ba", 0.3022, 0.9776, 0.81], ["O", 0.3337, 0.6674, 0.9676], ["O", 0.0186, 0.5107, 0.9672], ["O", 0.9384, 0.8022, 0.6253], ["O", 0.6547, 0.3213, 0.5797], ["Zn", 0.0384, 0.4293, 0.7446], ["O", 0.0131, 0.7425, 0.7989], ["Zn", 0.9817, 0.4215, 0.6118], ["O", 0.0641, 0.7617, 0.7176], ["O", 0.1649, 0.8303, 0.9679], ["Zn", 0.6943, 0.285, 0.7523], ["Zn", 0.7423, 0.9821, 0.8337], ["Zn", 0.5711, 0.4157, 0.6917], ["Ba", 0.5172, 0.5969, 0.8862], ["Zn", 0.4775, 0.0649, 0.6515], ["O", 0.8222, 0.1505, 0.9665], ["O", 0.0083, 0.514, 0.5784], ["O", 0.3305, 0.3317, 0.7711], ["O", 0.8828, 0.9436, 0.7187], ["O", 0.8354, 0.6578, 0.9678], ["O", 0.0161, 0.018, 0.5781], ["Zn", 0.2222, 0.4676, 0.6517], ["Zn", 0.3302, 0.337, 0.9476], ["O", 0.0608, 0.0752, 0.794], ["O", 0.1566, 0.5484, 0.8611], ["O", 0.756, 0.8395, 0.8095], ["O", 0.154, 0.4349, 0.8018], ["O", 0.5531, 0.7622, 0.7183], ["Zn", 0.9437, 0.8739, 0.8024], ["Zn", 0.3914, 0.2691, 0.7345], ["Zn", 0.0698, 0.9503, 0.71], ["O", 0.8238, 0.6661, 0.5781], ["O", 0.2343, 0.5723, 0.7414], ["O", 0.4928, 0.0004, 0.9668], ["Ba", 0.7173, 0.9287, 0.7615], ["O", 0.3913, 0.5211, 0.6317], ["Zn", 0.8282, 0.5727, 0.8941], ["O", 0.081, 0.9697, 0.6715], ["Ba", 0.1824, 0.0519, 0.625], ["O", 0.9991, 0.2301, 0.7452], ["O", 0.8854, 0.0287, 0.6266], ["O", 0.6388, 0.4458, 0.8759], ["Ba", 0.65, 0.4769, 0.6216], ["O", 0.5418, 0.27, 0.6646], ["O", 0.5616, 0.8303, 0.9225], ["Ba", 0.5553, 0.8154, 0.625], ["Zn", 0.6717, 0.1687, 0.8058], ["Zn", 0.3316, 0.4936, 0.596], ["O", 0.9901, 0.9829, 0.9666], ["Zn", 0.8898, 0.6277, 0.7716], ["Ba", 0.3214, 0.8607, 0.7301], ["Zn", 0.85, 0.8561, 0.5971], ["O", 0.1551, 0.8352, 0.5788], ["Zn", 0.5751, 0.6693, 0.809], ["O", 0.3358, 0.6753, 0.5801], ["Ba", 0.2167, 0.1069, 0.8838], ["Zn", 0.3198, 0.8433, 0.5961], ["Zn", 0.1787, 0.6797, 0.9488], ["Zn", 0.6512, 0.9831, 0.9513], ["O", 0.6566, 0.1091, 0.6327], ["Ba", 0.0783, 0.7082, 0.6653], ["O", 0.1548, 0.3181, 0.9657], ["Zn", 0.7507, 0.0001, 0.8984], ["Zn", 0.5032, 0.6815, 0.9507], ["O", 0.4945, 0.9984, 0.5785], ["O", 0.5792, 0.2851, 0.7228], ["O", 0.4934, 0.507, 0.966], ["O", 0.2312, 0.5788, 0.6809]]}, "definitions": "The barrier for holes is the channel's valence edge less the insulator's, and that for electrons is the insulator's conduction edge less the channel's. By our own rule, the glass's valence edge passes over one filled level for every 20 anions, which in oxides usually puts it 0.2 to 0.7 eV under the highest, and with nitrogen can put it further. Its conduction edge passes over up to as many empty levels that are spread over fewer than ten atoms.", "run_times": ["r²SCAN and HSE06 on the channel's crystal (8 atoms): 8 s on 16 vCPUs (Intel Xeon).", "melt, quench and vibrations of the glass with PET-MAD, 6 runs (130 atoms): 1,523 to 2,144 s each on 4 vCPUs (AMD EPYC, Intel Xeon).", "r²SCAN relaxation of the glass in the DFT code, 6 runs (130 atoms): 283 to 1,526 s each on 16 vCPUs (Intel Xeon).", "levels of the glass in the DFT code, once with HSE06 and twice with dielectric-dependent PBE0, 6 runs (130 atoms): 725 to 3,055 s each on 16 vCPUs (Intel Xeon).", "melt and quench of the insulator on the channel with PET-MAD, 10 runs (300 atoms): 898 to 1,646 s each on 16 vCPUs (AMD EPYC, Intel Xeon).", "r²SCAN relaxation of the stack in the DFT code, 10 runs (396 atoms): 366 to 791 s each on 16 vCPUs (AMD EPYC, Intel Xeon)."]}